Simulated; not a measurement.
{"formula": "AuScTe2", "space_group": "Amm2", "property": "Mössbauer parameters", "of": {"nucleus": "197Au"}, "method": {"name": "r²SCAN+rVV10", "program": "dft", "known_error": "Those of linear gold(I) were 11 to 38% too small, and those of square-planar gold(III) up to 1.9 mm/s off, most of all where the measured one is near zero."}, "notes": ["Spin–orbit coupling is left out, which can move the gradients at and beside Au and Te. In our tests it moved some heavy elements' by next to nothing, and Bi's in Bi₂Se₃ by over half.", "Where the asymmetry is near 1, the signs and Vzz's axis say little."], "structure": {"cell": {"a": 3.979, "b": 3.917, "c": 12.857}, "sites": [["Au", "2a", 0, 0, 0], ["Sc", "2b", 0.5, 0, 0.1814], ["Te", "2a", 0, 0, 0.77], ["Te", "2b", 0.5, 0, 0.5055]], "relaxed_in": "r²SCAN+rVV10", "starting_structure": "a calculated one from the Alexandria database"}, "values": {"sites": {"Au": {"isomer_shift_mm_per_s": null, "quadrupole_splitting_mm_per_s": 0.36, "Vzz_1e21_V_per_m2": 3.02, "asymmetry": 0.84, "Vzz_axis": "along b"}}}, "ground_state": {"method": "r²SCAN+rVV10", "program": "dft", "energy_above_hull_meV_per_atom": 82, "magnetic_order": "none"}, "notes_on_the_results": {"notes": ["The parameters are for atoms at rest. Velocities are for the γ ray of 77.3 keV. The splitting has the sign of eQVzz, for the ground level's tabulated quadrupole moment Q of +547 mb (Stone, IAEA, INDC(NDS)-0833, 2021).", "At Au the isomer shift comes out as +2.37 mm/s.", "At Au, a coarser mesh of k-points changes the quadrupole splitting by 0.04 mm/s.", "By Löwdin's projections in the DFT code, Au's d orbitals hold 9.66 electrons, and dxy + dx²−y² − (dxz + dyz)/2 − dz² is +0.03, with z along the axis of Vzz. These counts move charge from anions to cations, so they compare only between sites with like neighbours, and to about 0.03 electron. A positive imbalance makes Vzz more positive, but uneven p orbitals, which aren't counted, often outweigh it.", "The isomer shift is against a source in Pt, from the density at the nucleus by a straight line that is fitted to the measured shifts of 12 sites. It misses those by nearly a fifth of their range, so the shift isn't given as a value."]}, "run_times": {"this_property": ["r²SCAN+rVV10 single point with electric field gradients (4 atoms, 10,164 k-points): 5.0 min on 4 vCPUs (Intel Xeon).", "r²SCAN+rVV10 single point with electric field gradients on a coarser k-mesh as a check (4 atoms, 4,200 k-points): 2.2 min on 4 vCPUs (Intel Xeon).", "r²SCAN+rVV10 single point (4 atoms, 2,160 k-points): 19 s on 16 vCPUs (AMD EPYC).", "Together these used 34 vCPU-minutes."]}}